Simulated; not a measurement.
{"material": "amorphous Al₀.₇Ti₀.₃O₁.₄₁N₀.₁₆ on GaN", "family": "amorphous insulators on GaN and silicon carbide", "design": {"channel": "GaN", "host": "Al", "guest": "Ti", "share": 0.3, "nitrogen": 0.1}, "what": "one cell of amorphous Al₀.₇Ti₀.₃O₁.₄₁N₀.₁₆", "formula": "Al33Ti14N7O67", "method": "Quenched from the melt with the learned potential PET-MAD, which also gave the vibrations, and relaxed with its cell in r²SCAN (our DFT code). The gap with vibrations is from one snapshot, so its difference from the gap at rest is noisy. A gap is at Γ. It passes over one filled level for every 20 anions, and up to as many empty ones that are spread over fewer than ten atoms. The optical permittivity is from r²SCAN in VASP.", "check_against_measurements": {"summary": "Barriers for holes were compared with 18 photoemission values from three groups, mostly of simple oxides on GaN. A change of insulator within one group's values was 0.63 eV off, against 1.03 eV for predicting no change, but among the metal oxides alone it was hardly better than predicting no change. Barriers for electrons failed the same check (1.6 eV off, no better than no change), and oxynitrides, the interface's own dipole and the other properties are unchecked.", "properties": {"barrier for holes": {"bar": "missed, with an error in a change of 0.63 eV, where 0.5 was allowed and predicting no change gives 1.03", "least_change_taken_as_resolved": "0.65 eV"}}, "failed": {"barrier for electrons": "an error in a change of 1.63 eV, against a bar of 0.50 and 1.60 for predicting no change"}}, "known_limit": "Against 12 measured cases on GaN and SiC, ten of this method's conduction edges were within about 0.8 eV, as often high as low. MgO's was about 3 eV too low, and that of an oxide of Al and Ti 1.5 eV too high. So a change in the barrier for electrons between insulators was no better than predicting none.", "caveats": ["By our own rule, a cell is partly crystallised if its cations' strongest Bragg peak is over half a perfect crystal's. Glassy ones have 0.15 to 0.4 of it, and some lie between.", "The hybrid's gaps of these glasses can miss those of real films by about 2 eV either way. Silica's is 9.9 eV against a measured 8.9 (Afanas'ev and Stesmans, 2000), and MgO's barriers on GaN are 2.3 eV for holes and 0.1 for electrons, against a measured 1.2 and 2.8 (Supardan and colleagues, 2019)."], "quench_ps": 14.7, "partly_crystallised": false, "density_g_cm3": 3.065, "optical_permittivity_zz": 3.412, "gap_ev": {"r2scan": 2.813, "hse06": 3.986, "dielectric_dependent_pbe0": 5.162, "dielectric_dependent_pbe0_with_vibrations": 4.695}, "cations": {"Al": {"anions_around": 4.424, "median_bond_angstrom": 1.805}, "Ti": {"anions_around": 5.286, "median_bond_angstrom": 1.945}}, "largest_force_left_ev_angstrom": 0.038, "structure_from_learned_potential": {"lattice_angstrom": [[11.449, 0.0, 0.0], [0.0, 11.449, 0.0], [0.0, 0.0, 11.449]], "sites_fractional": [["O", 0.0915, 0.7896, 0.3325], ["Al", 0.4717, 0.1228, 0.1079], ["Ti", 0.2985, 0.7309, 0.5953], ["Al", 0.0408, 0.7501, 0.9433], ["Ti", 0.9999, 0.1978, 0.954], ["O", 0.4864, 0.0338, 0.8807], ["O", 0.9802, 0.1042, 0.8048], ["O", 0.1339, 0.2114, 0.6543], ["O", 0.4525, 0.2643, 0.4591], ["Al", 0.4124, 0.4003, 0.3819], ["O", 0.9764, 0.7707, 0.5908], ["Al", 0.7686, 0.4216, 0.3127], ["O", 0.7585, 0.0683, 0.4693], ["N", 0.7704, 0.4087, 0.4726], ["Ti", 0.5983, 0.8592, 0.1783], ["Al", 0.6464, 0.5028, 0.0008], ["O", 0.8934, 0.7344, 0.9931], ["Al", 0.0822, 0.8826, 0.2028], ["O", 0.7294, 0.1046, 0.7968], ["Al", 0.6151, 0.7462, 0.6627], ["O", 0.7253, 0.6953, 0.7881], ["O", 0.9464, 0.9484, 0.2175], ["O", 0.6897, 0.649, 0.0335], ["O", 0.5263, 0.7286, 0.2145], ["O", 0.4164, 0.3523, 0.9499], ["O", 0.5047, 0.4104, 0.6342], ["Ti", 0.3425, 0.9567, 0.2767], ["O", 0.9602, 0.9899, 0.6153], ["Ti", 0.572, 0.577, 0.258], ["N", 0.3069, 0.8053, 0.2417], ["O", 0.8043, 0.8924, 0.8335], ["O", 0.2816, 0.6472, 0.4479], ["Al", 0.8325, 0.3693, 0.9886], ["O", 0.9178, 0.416, 0.2714], ["O", 0.3263, 0.6391, 0.7657], ["O", 0.5248, 0.7814, 0.7997], ["O", 0.128, 0.8013, 0.0711], ["O", 0.5287, 0.5008, 0.1208], ["Al", 0.1777, 0.51, 0.4996], ["Ti", 0.4353, 0.6608, 0.8738], ["O", 0.1054, 0.6079, 0.9147], ["O", 0.5361, 0.49, 0.3981], ["Ti", 0.2062, 0.1648, 0.1904], ["Al", 0.3847, 0.3251, 0.5866], ["Al", 0.8979, 0.0774, 0.1437], ["O", 0.6529, 0.5983, 0.6225], ["Al", 0.9791, 0.5464, 0.3169], ["Al", 0.9945, 0.614, 0.5935], ["Ti", 0.4859, 0.3745, 0.8033], ["O", 0.3851, 0.8017, 0.9714], ["O", 0.4545, 0.9939, 0.4152], ["O", 0.0484, 0.1522, 0.122], ["O", 0.3261, 0.1712, 0.0915], ["Al", 0.6369, 0.4602, 0.5578], ["O", 0.168, 0.426, 0.8179], ["O", 0.3099, 0.1288, 0.3175], ["Al", 0.6916, 0.2068, 0.1659], ["Al", 0.7956, 0.9327, 0.2925], ["O", 0.3525, 0.4132, 0.2433], ["O", 0.9424, 0.6284, 0.4395], ["O", 0.2177, 0.4292, 0.0661], ["O", 0.1361, 0.3094, 0.2426], ["Al", 0.4995, 0.89, 0.9125], ["Al", 0.1052, 0.4513, 0.9624], ["O", 0.9333, 0.1915, 0.3329], ["Al", 0.201, 0.4501, 0.2217], ["Al", 0.9754, 0.7777, 0.4357], ["O", 0.1317, 0.5266, 0.3435], ["O", 0.6226, 0.8682, 0.0067], ["O", 0.9582, 0.6388, 0.1971], ["O", 0.6836, 0.8732, 0.5858], ["Ti", 0.8869, 0.3988, 0.586], ["O", 0.8578, 0.2725, 0.8726], ["Ti", 0.8135, 0.6707, 0.1441], ["O", 0.7493, 0.0523, 0.2045], ["Al", 0.2152, 0.6899, 0.3198], ["Al", 0.8194, 0.9487, 0.5486], ["N", 0.8743, 0.2343, 0.6111], ["Ti", 0.752, 0.7777, 0.9198], ["Ti", 0.2826, 0.7367, 0.0937], ["O", 0.8627, 0.8742, 0.4181], ["O", 0.3475, 0.2939, 0.7306], ["Al", 0.8562, 0.0304, 0.853], ["O", 0.9028, 0.0487, 0.9944], ["Al", 0.196, 0.2768, 0.7743], ["Al", 0.9799, 0.2926, 0.1928], ["O", 0.2333, 0.6099, 0.1851], ["Al", 0.5615, 0.8885, 0.476], ["N", 0.1528, 0.6077, 0.6273], ["Al", 0.6036, 0.1275, 0.885], ["O", 0.1459, 0.219, 0.9067], ["O", 0.847, 0.2272, 0.1205], ["O", 0.6383, 0.8922, 0.3384], ["O", 0.4625, 0.9722, 0.1625], ["Al", 0.457, 0.144, 0.3658], ["O", 0.7712, 0.4891, 0.901], ["O", 0.2988, 0.4124, 0.4924], ["Al", 0.9999, 0.1407, 0.6574], ["O", 0.7006, 0.3742, 0.0717], ["O", 0.4859, 0.7802, 0.5613], ["O", 0.6059, 0.154, 0.0363], ["O", 0.5312, 0.1835, 0.2378], ["Ti", 0.8154, 0.2111, 0.4295], ["O", 0.539, 0.5256, 0.8704], ["O", 0.5944, 0.2675, 0.815], ["O", 0.8973, 0.542, 0.6859], ["Al", 0.7697, 0.2531, 0.7465], ["O", 0.0318, 0.4434, 0.5294], ["O", 0.0599, 0.8292, 0.8186], ["Al", 0.0645, 0.8693, 0.6729], ["O", 0.7293, 0.398, 0.6916], ["O", 0.19, 0.9941, 0.2122], ["O", 0.7164, 0.2773, 0.305], ["Al", 0.757, 0.5452, 0.7543], ["O", 0.7632, 0.8147, 0.1874], ["Ti", 0.3801, 0.4466, 0.0666], ["Al", 0.1795, 0.5752, 0.7775], ["N", 0.2116, 0.852, 0.605], ["O", 0.3566, 0.5967, 0.0036], ["N", 0.7265, 0.5668, 0.2563], ["N", 0.9883, 0.3712, 0.0308]]}, "structure_after_r2scan": {"lattice_angstrom": [[11.169, 0.189, 0.017], [0.189, 11.855, 0.272], [0.017, 0.272, 11.18]], "sites_fractional": [["O", 0.092, 0.7745, 0.3255], ["Al", 0.4641, 0.1184, 0.1182], ["Ti", 0.3026, 0.7224, 0.5872], ["Al", 0.0591, 0.7479, 0.9451], ["Ti", 0.9955, 0.1961, 0.9509], ["O", 0.4915, 0.0397, 0.8675], ["O", 0.9753, 0.1102, 0.7987], ["O", 0.1393, 0.2199, 0.6545], ["O", 0.4519, 0.2552, 0.4704], ["Al", 0.4152, 0.3906, 0.3864], ["O", 0.9715, 0.7761, 0.5972], ["Al", 0.755, 0.4199, 0.2777], ["O", 0.7513, 0.0757, 0.4881], ["N", 0.7642, 0.4154, 0.4558], ["Ti", 0.5971, 0.861, 0.1633], ["Al", 0.6494, 0.5206, 0.0055], ["O", 0.9048, 0.7403, 0.9891], ["Al", 0.0923, 0.8735, 0.198], ["O", 0.7256, 0.1196, 0.7938], ["Al", 0.6241, 0.7405, 0.6567], ["O", 0.7467, 0.6922, 0.7749], ["O", 0.9505, 0.9392, 0.2056], ["O", 0.6951, 0.66, 0.0183], ["O", 0.5121, 0.738, 0.1773], ["O", 0.3968, 0.3881, 0.9607], ["O", 0.4976, 0.4131, 0.6364], ["Ti", 0.3398, 0.9507, 0.2919], ["O", 0.9714, 0.9946, 0.6111], ["Ti", 0.5508, 0.5927, 0.2623], ["N", 0.3081, 0.8086, 0.2637], ["O", 0.8091, 0.9, 0.8139], ["O", 0.2858, 0.6316, 0.4516], ["Al", 0.8301, 0.3671, 0.9963], ["O", 0.916, 0.4108, 0.2696], ["O", 0.3264, 0.6407, 0.7574], ["O", 0.5367, 0.7868, 0.7907], ["O", 0.1491, 0.789, 0.0751], ["O", 0.5265, 0.5147, 0.1217], ["Al", 0.1787, 0.5102, 0.4976], ["Ti", 0.4374, 0.6724, 0.8663], ["O", 0.0975, 0.6041, 0.9094], ["O", 0.5271, 0.4885, 0.402], ["Ti", 0.1996, 0.1518, 0.1957], ["Al", 0.3839, 0.3206, 0.5969], ["Al", 0.8969, 0.0749, 0.1438], ["O", 0.6489, 0.5934, 0.623], ["Al", 0.9754, 0.5279, 0.3415], ["Al", 0.9856, 0.6256, 0.6034], ["Ti", 0.477, 0.3892, 0.8145], ["O", 0.3987, 0.8121, 0.9628], ["O", 0.4555, 0.9891, 0.4287], ["O", 0.039, 0.148, 0.1254], ["O", 0.3187, 0.1704, 0.0934], ["Al", 0.6286, 0.4642, 0.5503], ["O", 0.1679, 0.4232, 0.8271], ["O", 0.3, 0.1182, 0.33], ["Al", 0.6823, 0.1838, 0.1856], ["Al", 0.8004, 0.9163, 0.2823], ["O", 0.3518, 0.3933, 0.246], ["O", 0.9405, 0.6356, 0.4459], ["O", 0.1982, 0.4617, 0.0885], ["O", 0.1284, 0.2896, 0.2532], ["Al", 0.5102, 0.8982, 0.895], ["Al", 0.096, 0.4549, 0.9696], ["O", 0.9253, 0.1846, 0.333], ["Al", 0.1942, 0.418, 0.239], ["Al", 0.9789, 0.7775, 0.4353], ["O", 0.1417, 0.531, 0.3275], ["O", 0.6346, 0.8778, 0.9953], ["O", 0.9503, 0.6205, 0.2073], ["O", 0.6879, 0.8669, 0.5805], ["Ti", 0.8832, 0.4023, 0.5678], ["O", 0.8569, 0.2791, 0.8728], ["Ti", 0.8127, 0.6668, 0.1456], ["O", 0.7509, 0.045, 0.2121], ["Al", 0.224, 0.6762, 0.3157], ["Al", 0.8229, 0.951, 0.5514], ["N", 0.8791, 0.24, 0.6004], ["Ti", 0.7659, 0.7786, 0.9041], ["Ti", 0.3252, 0.7484, 0.1059], ["O", 0.8701, 0.8836, 0.4183], ["O", 0.35, 0.2938, 0.746], ["Al", 0.8527, 0.0326, 0.8469], ["O", 0.8935, 0.0538, 0.9914], ["Al", 0.1951, 0.279, 0.7809], ["Al", 0.9704, 0.2852, 0.1968], ["O", 0.3192, 0.6132, 0.2031], ["Al", 0.5641, 0.8815, 0.4729], ["N", 0.1449, 0.5971, 0.6259], ["Al", 0.5981, 0.1379, 0.8871], ["O", 0.1467, 0.2076, 0.9094], ["O", 0.8287, 0.2259, 0.1176], ["O", 0.6365, 0.8791, 0.3301], ["O", 0.4566, 0.9695, 0.1627], ["Al", 0.4474, 0.1349, 0.384], ["O", 0.7617, 0.4804, 0.8986], ["O", 0.2941, 0.4036, 0.4941], ["Al", 0.0085, 0.1434, 0.649], ["O", 0.7306, 0.4226, 0.1081], ["O", 0.4892, 0.7705, 0.5534], ["O", 0.5982, 0.1561, 0.0441], ["O", 0.5267, 0.1637, 0.252], ["Ti", 0.8071, 0.2113, 0.434], ["O", 0.5379, 0.5401, 0.8705], ["O", 0.5847, 0.2837, 0.8404], ["O", 0.897, 0.5293, 0.6788], ["Al", 0.7792, 0.257, 0.7408], ["O", 0.027, 0.4425, 0.4907], ["O", 0.0789, 0.8316, 0.8183], ["Al", 0.0702, 0.8697, 0.6677], ["O", 0.7275, 0.3954, 0.6845], ["O", 0.1895, 0.9887, 0.2107], ["O", 0.7023, 0.2774, 0.3055], ["Al", 0.7533, 0.5383, 0.7488], ["O", 0.7672, 0.8102, 0.1802], ["Ti", 0.3672, 0.4796, 0.0813], ["Al", 0.1817, 0.5685, 0.7784], ["N", 0.2123, 0.8419, 0.5841], ["O", 0.3431, 0.6188, 0.9917], ["N", 0.707, 0.5816, 0.262], ["N", 0.9899, 0.3582, 0.0325]]}, "run_times": ["r²SCAN and HSE06 on the channel's crystal in our DFT code (4 atoms): 11 s on 16 vCPUs (Intel Xeon).", "melt, quench and vibrations of the glass with PET-MAD, 6 runs (121 atoms): 2,040 to 2,513 s each on 4 vCPUs (AMD EPYC).", "r²SCAN relaxation of the glass in our DFT code, 6 runs (121 atoms): 172 to 491 s each on 16 vCPUs (AMD EPYC, Intel Xeon).", "levels of the glass in our DFT code, once with HSE06 and twice with dielectric-dependent PBE0, 6 runs (121 atoms): 249 to 931 s each on 16 vCPUs (AMD EPYC, Intel Xeon).", "melt and quench of the insulator on the channel with PET-MAD, 10 runs (305 atoms): 1,387 to 2,086 s each on 16 vCPUs (AMD EPYC, Intel Xeon).", "r²SCAN relaxation of the stack in our DFT code, 10 runs (395 atoms): 350 to 659 s each on 16 vCPUs (AMD EPYC, Intel Xeon)."]}